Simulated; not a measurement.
{"formula": "Mg2MoO4(SeO3)", "space_group": "P2_1", "property": "spin–orbit splittings at the band edges", "method": {"name": "r²SCAN with spin–orbit coupling", "program": "dft", "known_error": "In our tests on 11 semiconductors with no atom heavier than tellurium, r²SCAN's split-off energies were typically 5% under the measured ones (in Carrier and Wei, arXiv:cond-mat/0403409), while its gaps are usually too narrow, and its spin splittings have had only one test against measurement (Sakano et al., arXiv:1205.3005)."}, "notes": ["The bands, and so the gap, were made self-consistent with spin–orbit coupling, with no atom moved.", "Coordinates of k are in the reciprocal axes of the conventional cell.", "The remaining notes are on the crystal's structure and ground state.", "In a wide-gap oxide of Ti, V, Nb, Ta, Mo or W, the gap in r²SCAN is typically 0 to 15% below the measured edge of absorption, by our tests."], "values": {"r²SCAN_gap_without_the_coupling_eV": 4.32, "r²SCAN_gap_with_the_coupling_eV": 4.32, "valence_top_at": "zone-boundary point k = (0.5, 0, −0.5)", "conduction_bottom_at": "near k = (0, 0.42, 0.5)", "valence_spin_splitting_meV": 0, "valence_spin_splitting_coefficient_α_eV_Å": "under 0.05", "conduction_spin_splitting_meV": 4, "conduction_spin_splitting_coefficient_α_eV_Å": "under 0.05"}, "structure": {"cell": {"a": 5.259, "b": 8.415, "c": 6.943, "beta": 97.98}, "sites": [["Mg", "2a", 0.0386, 0, 0.2677], ["Mg", "2a", 0.4356, 0.8242, 0.0109], ["Mo", "2a", 0.4168, 0.3283, 0.4861], ["Se", "2a", 0.0391, 0.1293, 0.8781], ["O", "2a", 0.1604, 0.6592, 0.949], ["O", "2a", 0.1888, 0.3107, 0.8736], ["O", "2a", 0.1999, 0.4781, 0.5301], ["O", "2a", 0.254, 0.1461, 0.4573], ["O", "2a", 0.2651, 0.0346, 0.0375], ["O", "2a", 0.3276, 0.8202, 0.3106], ["O", "2a", 0.4693, 0.8696, 0.7339]], "relaxed_in": "r²SCAN", "starting_structure": "a guess, made by putting other elements into another crystal's structure, and relaxing or resizing it with learned potentials"}, "ground_state": {"method": "r²SCAN", "program": "dft", "energy_above_hull_meV_per_atom": 5, "magnetic_order": "none"}, "notes_on_the_results": {"notes": ["Without the coupling, neither edge is a threefold level that lies clear of the other bands, so no split-off energy is given.", "Spins at the valence edge: the band's two branches lie within 1 meV of each other. Near the zone-boundary point k = (0.5, 0, −0.5) they have no splitting that is linear in k, or one with a coefficient under 0.05 eV Å. The fit gives about 0.014, which is too small to be resolved here.", "Spins at the conduction edge: the band's two branches lie 4.2 meV apart. The edge lies 0.062 Å⁻¹ from the zone-boundary point k = (0, 0.5, 0.5), where time reversal makes them meet, and under 1 meV lower than the band there. Near that point they have no splitting that is linear in k, or one with a coefficient under 0.05 eV Å. The fit gives about 0.036, which is too small to be resolved here."]}, "run_times": {"this_property": ["r²SCAN+SOC single point with band energies (22 atoms, 36 k-points, with a search for the band edges over many further k-points): 98 s on 16 vCPUs (AMD EPYC)."]}}